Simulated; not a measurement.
{"film": "amorphous In–Ti oxide (In:Ti = 5:1)", "defect": "one added H", "series": "Added H atoms in amorphous In–Ti oxide (In:Ti = 5:1), from site to site", "method": "Plane-wave PAW DFT in our DFT code, at the one k-point (¼, ¼, ¼) and at the film's own fixed lattice. r²SCAN found the structures, with the middle of a smooth cutoff at 330 eV in the searches and then at 540 eV. HSE06, DD-PBE0 and HISS are single points at those structures, at 510 eV. DD-PBE0 has 1/ε∞ = 0.24 of exact exchange, by the film's calculated ε∞, and HISS is a double range-separated hybrid. An even number of electrons was relaxed without spin, and then tested for a lower magnetic state in r²SCAN, but in the hybrids' single points only at saddles with a narrow gap, and where Ti has about a fifth or more of r²SCAN's highest filled level. \"HSE06, relaxed\" is no single point, but has each structure converged again in HSE06. At each charge DFT relaxed starting structures about the site, and for a full shell that stayed there a learned potential proposed more. The lowest form at the site was taken, which needn't be the lowest in the cell. Where hops were searched, it then settled, step by step, into any lower minimum that it reaches with its electrons kept, either over less than 0.2 eV or, if that minimum is no hop away, by a way no higher than its lowest hop. Values are for the settled form unless they say otherwise. No search was made for single electrons on one or two Ti ions, which r²SCAN may not hold. H was searched throughout one sphere, of radius 3.5 Å about an O, so its forms lie at different places. At +1 it's a hydroxyl. At −1 it was searched as H⁻ on metal, and separately as a hydroxyl beside two electrons that metals trap within 4.2 Å of the H, and a level takes the lower of those in each method unless it says otherwise. That second search mostly began by drawing two metals together as the O between them made way, or by making room for a lone pair on any Sn, Sb or Ge. It had no learned potential, hops or settling, so how fast its form arises is unknown, and charge 0 wasn't started from it. A formation energy has the Fermi level at the conduction edge, counts O from ½O₂ and H from ½H₂ at rest, and has Kumagai and Oba's correction for a charge's images. A level (q/q′) is the Fermi level at which those charges tie. Levels are counted from the same method's conduction edge in the perfect cell, with its atoms at rest, so a negative one is in the gap and a positive one in the band. That edge is at Γ, from a 2×2×2 mesh. Electrons that spread over more than a quarter of the atoms are the band's, and give no value. Atoms' shares and charges, lengths and harmonic wavenumbers are r²SCAN's. A free energy adds the ideal gas and three modes for each atom that comes or goes, and no other change in the film's vibrations or edges. To see whether the glass itself had relaxed, each full shell's form was undone, with any missing O put back in the best of up to 25 holes. A form one hop away wasn't, and may include such a gain. It's the end of one of the lowest few hops, and others may end lower. A metal counts as bonded to O and to H within 2.65 and 2.45 Å for In and 2.55 and 2.3 Å for Ti. A bond to O is broken or made if it passes that by 0.15 Å on both sides. Coordinates are in Å from the O, the vacant site, the H or the middle of two H.", "film's_making": "The film is modelled by 6 cubic and periodic cells of 155 atoms, with no surface and no hydrogen of their own. They're fully oxidised (In at +3, Ti at +4), so no cation dopes them, and they have no carriers. A learned potential cooled each from a melt, at 30 K/ps from 1,900 to 700 K, at no pressure. Its cations began mixed at random, and cells so small can't show whether they would separate. 1 more of this film's cells was dropped for beginning to crystallise. r²SCAN relaxed the cells to zero pressure, though a cube keeps a shear stress, mostly of 1 to 2 GPa, and aged them: it put a vacancy (neutral, and +2) or a proton at each O, or a hydride beside each metal atom, relaxed, undid that and relaxed again, and kept forms that were over 0.04 eV lower with no O–O or metal–metal bond. A wider search can still find lower ones. A sputtered or ALD film isn't made so, and its structure may differ.", "known_errors": "A random sample of defects was repeated, across some tens of amorphous oxides of In or Sn with various other cations. At the same structures, 34 r²SCAN levels differed in VASP by 0.03 eV, and 70 formation energies by 0.05 (root mean squares; 2 and 4% of the gap). From each method's conduction edge, 136 levels lay on average 0.53 eV higher in r²SCAN than in the RPA with G₀W₀'s edge, and 0.38 higher in HSE06 (20 and 14% of G₀W₀'s gap). DD-PBE0's and HISS's differed from the RPA's by 2 and 4% of it (root mean squares), though their gaps are 19 and 23% wider. None of those was a one-electron level, or that of a hydroxyl's own search. At 16 sites in ten oxides with other cations than In, Ga and Zn, about 50% more starts were added to r²SCAN's search for a hydroxyl at −1. Fourteen kept their energy within 0.05 eV. One came out 0.09 eV higher, and one 0.74 lower, which lowers its level by about a third of r²SCAN's gap. The following tests are of the same methods in amorphous In–Ga–Zn oxides. At 34 sites r²SCAN's search was repeated with twice the effort and another seed. Of their 60 forms, 49 kept their energy within 0.05 eV. Seven came out lower, by up to 0.4 eV (about 30% of r²SCAN's gap), and four higher, by up to 0.75. Forms in five compositions were relaxed again in cells eight times as large, in r²SCAN at the lower cutoff and with no new search. Some bare vacancies then gave their electrons to the band, and fell by 0.4 to 1.5 eV (30% of r²SCAN's gap or more), so the small cell can hold forms that a film wouldn't. They were all three neutral ones whose filled level lay within 0.3 eV of the conduction edge, three of 13 from there to 0.7, and seven of nine at +1 within 0.6, but none of 13 deeper forms. With electrons kept at the defect, 39 levels moved by 0.05 eV (root mean square; 4% of that gap), and 81 formation energies by 0.06, but 20 others, in which more than five atoms move over 0.5 Å, by 0.18 (15%). Those tests were made before the hydroxyl was searched at −1. With about twice the starts its energy stayed within 0.05 eV at 17 of 24 sites, fell at six, by up to 0.3 eV (about 25% of r²SCAN's gap), and rose at one, by 0.4. A site then also starts from the whole cell's other minima, which lowered about one in eight, by a median of 0.3 eV and up to 1.2. Others may be missed by as much. In cells eight times as large, 20 forms with two electrons trapped beside one H were relaxed again too. Five of the nine whose filled level lay over r²SCAN's conduction edge or within 0.3 eV of it gave them to the band, but none of 11 deeper ones. With their electrons kept, their levels moved by 0.05 eV (root mean square; 3% of r²SCAN's gap). With the hydroxyl, 13 r²SCAN levels differed in VASP by 0.02 eV (2% of the gap), and 11 lay on average 0.57 eV over the RPA's, HSE06's 0.36 over, DD-PBE0's 0.04 under and HISS's 0.06 over (19, 12, 1 and 2% of G₀W₀'s gap). The correction for images puts its whole charge at the H, which by a model of two point charges lowers its level by about 0.02 eV.", "lab_check": "Nothing that this method gives for defects in this film has been checked against measurements. Against six measured amorphous oxides with Sn or Mg, HSE06's gaps were on average 31% too narrow, and HISS's and DD-PBE0's 12 and 15% off (root mean squares). What follows is of the same method in oxides of In, Ga and Zn alone. We found no measured thermodynamic level or formation energy of this defect in an amorphous film, so those and their trends with composition are unchecked. r²SCAN and HSE06 make H a shallow donor in crystalline ZnO, In₂O₃ and β-Ga₂O₃, as H or muonium is observed to be, while DD-PBE0 and HISS put its (+1/−1) level 0.3 eV under β-Ga₂O₃'s conduction edge. In dense amorphous InGaZnO₄ each method makes the lowest H⁺ stabler than the lowest H⁻ up to the conduction edge, in all eight cells, and in HSE06 no neutral atom was stable at any of 58 sites, as measured carriers and muons imply. A hydroxyl beside two trapped electrons, which was searched after that check, is stabler than the cell's lowest H⁺ at the edge in one of them in DD-PBE0 and HISS, and in none in r²SCAN or HSE06. With no bar set, H⁻'s filled level there (at the 50 or so sites where it stood out from the valence band) was on average 27% shallower in HSE06 than a measured state that grows with H but may be OH's, and 3 to 6% deeper in HISS and DD-PBE0. Five of hydrogen's harmonic wavenumbers in crystalline ZnO and In₂O₃ were 5.3% from measured ones in r²SCAN (root mean square, with the stretches' anharmonicity taken out), which just misses our bar of 5%. HSE06's gap of amorphous InGaZnO₄ is 21% under measured ones, and DD-PBE0's and HISS's are 8 to 9% over.", "cell": {"atoms": "In50 Ti10 O95", "side_Å": 12.6, "film's_density_g/cm³": 6.37}, "site": "cell 4, site 104, an O that was chosen at random, apart from its cell's others", "cell's_gap_eV": {"r²SCAN": 1.74, "HSE06": 2.7, "DD-PBE0": 3.32, "HISS": 3.63, "HSE06, relaxed": 2.75}, "calculated_static_permittivity_in_the_correction": 18.1, "charges": [{"charge": "+1", "starting_structures": "58, of which 17 went to another place or bonding", "hydrogen_is": "a hydroxyl", "hydrogen": [{"nearest_O_Å": 0.993, "next_O_Å": 1.65, "between_those_O_Å": 2.59, "nearest_O's_metals": "In at 2.19 Å (6 O), In at 2.25 Å (6 O), In at 2.35 Å (6 O)", "Bader_charge_e": 0.61}], "from_the_chosen_site_Å": 3.26, "film's_change": {"furthest_move": "Ti by 1.61 Å", "move_over_0.5_Å": "1 Ti, 8 O and 3 In", "bonds_broken": "6 In–O and 3 Ti–O", "bonds_made": "7 In–O and 3 Ti–O"}, "atoms_within_3.5_Å_xyz": "H 0.00 0.00 0.00; O -0.34 0.43 0.83; O 0.92 -1.01 -0.92; O 0.86 1.66 -1.39; In 1.31 1.86 0.97; Ti 1.09 0.02 -2.42; In -0.43 -2.67 -0.37; In -0.56 -1.17 2.41; O 0.94 -2.51 1.31; O -0.73 0.08 -2.90; In 2.60 -1.44 0.60; O -2.11 1.96 -0.95; In -2.43 1.45 1.18; O 2.96 0.62 0.68; In -2.58 -0.02 -1.74; Ti -0.53 2.84 -1.55; O -1.86 -2.02 -1.81; O -1.91 -2.41 1.22; O -0.06 3.37 0.21; O 1.01 -0.04 3.35", "H's_wavenumbers_cm⁻¹": [3146, 1148, 868], "of_which_the_images'_correction_in_r²SCAN_eV": 0.04}, {"charge": "0", "searched_without": "any start from the hydroxyl beside trapped electrons, which with one electron may be a form too, and the lowest", "starting_structures": "2, of which 2 gave electrons to the conduction band", "no_form": "r²SCAN found none here, and the hybrids weren't tried."}, {"charge": "−1", "searched_as": "H⁻ on metal", "starting_structures": "45, of which 3 went to another place or bonding and 20 gave electrons to the conduction band", "hydrogen_is": "H on metal", "hydrogen": [{"nearest_O_Å": 2.348, "its_metals": "In at 1.82 Å (5 O), In at 1.92 Å (5 O)", "Bader_charge_e": -0.41}], "from_the_chosen_site_Å": 2.1, "film's_change": {"furthest_move": "O by 0.85 Å", "move_over_0.5_Å": "1 O", "bonds_broken": "2 In–O", "bonds_made": "2 In–O"}, "atoms_within_3.5_Å_xyz": "H 0.00 0.00 0.00; In 1.77 0.18 -0.37; In -1.89 -0.09 -0.33; O -0.03 -2.09 -1.07; O 0.46 1.93 -1.46; O -1.60 -1.44 1.36; O -1.59 2.02 0.38; O 1.48 -1.69 1.72; O 2.22 0.81 1.57; O 1.31 -0.07 -2.55; In -0.12 -2.86 0.93; Ti 1.24 -0.07 2.84; O -0.17 1.13 2.92; Ti -0.22 3.15 -0.30; O -1.93 1.08 -2.30; Ti 0.55 -1.74 -2.70; Ti -0.19 1.05 -3.13", "H's_wavenumbers_cm⁻¹": [1614, 839, 714], "highest_filled_Kohn–Sham_level_with_over_8%_on_H,_where_near_or_over_the_valence_edge_eV": {"r²SCAN": -1.38, "HSE06": -2.17, "DD-PBE0": -2.78, "HISS": -2.96, "HSE06, relaxed": -2.19}, "of_which_the_images'_correction_in_r²SCAN_eV": 0.07, "a_lower_form_one_hop_away": {"hop": "H moves among the metals", "barrier_in_r²SCAN_eV": 1.1}, "to_add_for_a_free_energy_eV": {"for its H, against 0.05 bar of H₂": {"100 °C": 0.31, "250 °C": 0.43}}}, {"charge": "−1", "searched_as": "a hydroxyl beside two trapped electrons", "starting_structures": "85, of which 39 gave electrons to the conduction band, 13 went to another place or bonding and 9 trapped their charge elsewhere in the film", "hydrogen_is": "a hydroxyl", "hydrogen": [{"nearest_O_Å": 0.971, "next_O_Å": 2.03, "between_those_O_Å": 2.73, "nearest_O's_metals": "In at 2.17 Å (5 O), Ti at 2.19 Å (5 O), In at 2.23 Å (5 O)", "Bader_charge_e": 0.6}], "trapped_electrons": {"of_the_highest_filled_level": "In with 4 O has 21% (and gains 0.66 e), In with 5 O has 8% (and gains 0.22 e)", "closest_of_those_metals": "In–In at 2.98 Å, against 4.45 in the perfect film"}, "from_the_chosen_site_Å": 3.45, "film's_change": {"furthest_move": "In by 1.50 Å", "move_over_0.5_Å": "1 In and 1 O", "bonds_broken": "3 In–O", "bonds_made": "1 In–O"}, "atoms_within_3.5_Å_xyz": "H 0.00 0.00 0.00; O -0.27 -0.72 -0.59; O -1.19 1.39 0.87; O -0.59 -1.51 2.01; In -1.26 0.24 -2.26; Ti -1.61 -1.93 0.65; In 0.63 2.08 1.76; O 1.71 0.13 2.21; O 2.14 1.81 0.06; In 1.29 -2.02 -1.52; O -0.08 2.01 -2.18; O -3.01 -0.66 0.24; O 1.92 -0.30 -2.43; Ti -3.03 1.14 0.62; In -1.23 3.03 -0.74; O -2.69 1.53 -1.37; O -0.87 -3.26 -0.40; In 2.05 1.80 -2.07", "H's_wavenumbers_cm⁻¹": [3647, 844, 644], "trapped_electrons'_Kohn–Sham_level_eV": {"r²SCAN": 0.12, "HSE06": -0.2, "DD-PBE0": -0.77, "HISS": -0.44, "HSE06, relaxed": -0.52}, "of_which_the_images'_correction_in_r²SCAN_eV": 0.06, "to_add_for_a_free_energy_eV": {"for its H, against 0.05 bar of H₂": {"100 °C": 0.43}}, "relaxed_at_+1,_in_r²SCAN_at_the_lower_cutoff": {"over_the_form_given_at_+1_eV": 1.23, "film's_furthest_atom_from_its_first_place_Å": 1.33}}], "notes": ["In the second form at −1, in r²SCAN and HSE06, the highest filled level lies over the conduction edge or within 0.3 eV of it, so in a larger cell the band may take its electrons.", "In the second form at −1, a start whose charge was trapped further off, and so doesn't count as this defect's, lay 0.7 eV lower in the search."], "note_on_the_runs": "A run of rough relaxations has up to four, with the time of all and the steps of the longest.", "run_times": ["rough r²SCAN relaxations of a search, in our DFT code, 58 runs (155 to 156 atoms): 79 to 2,625 s each on 4 vCPUs (AMD EPYC, AMD EPYC 9755, Intel Xeon).", "relaxations with a learned potential, and not DFT, 2 runs (156 atoms): 9 to 15 s each on one shared H100.", "r²SCAN relaxation and single point, in our DFT code, 5 runs (155 to 156 atoms): 183 to 496 s each on 8 vCPUs (AMD EPYC, AMD EPYC 9755).", "single points in HSE06, DD-PBE0, HISS, with the search for lower states, in our DFT code, 4 runs (155 to 156 atoms): 41 to 56 s each on one H100.", "HSE06 relaxation and single point, in our DFT code, 4 runs (155 to 156 atoms): 23 to 24 s each on one H100.", "r²SCAN force constants by finite differences, in our DFT code, 3 runs (156 atoms): 222 to 411 s each on 8 vCPUs (AMD EPYC, AMD EPYC 9755).", "the molecule H₂ in each method, in our DFT code (2 atoms): 312 s on 8 vCPUs (Intel Xeon).", "single points in r²SCAN, HSE06, DD-PBE0, HISS, with the search for lower states, in our DFT code (155 atoms): 114 s on one H100.", "single points in HSE06, with the search for lower states, in our DFT code (155 atoms): 37 s on one H100."]}